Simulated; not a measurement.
{"formula": "FeAl5", "space_group": "I4/mcm", "property": "magnetic ground state among collinear orders", "method": {"name": "r²SCAN", "program": "dft", "known_error": "On metals of V to Ni other than oxides and halides in our tests, it told rightly whether a magnet has a net moment or is an antiferromagnet in 82 of 96, made strong magnets' net moments 14% too large on average, and gave moments to 13 of 22 that have no magnetic order. Its competing phases and elements may have used one too. Put on one zero, their energies agreed within 0.13 meV per atom in nine of ten, but about one magnetic run in fifty ended in another state."}, "notes": ["The moments are spins alone, and a site's is that within a sphere whose radius is about 0.4 of its atom's shortest bond.", "r²SCAN puts the magnetic metals Cr, Fe and Co too low in energy beside many of their compounds, so one that has been made can seem unstable, most of all where that element is among its competing phases.", "r²SCAN can give a metal moments that are too large, or that the real one lacks, and can choose the wrong order."], "caution": "Some of these results are doubtful; see the notes after them.", "values": {"magnetic_order": "antiferromagnetic", "kind_of_order_is_decided_in_this_method": true, "net_moment_μB_per_formula_unit": 0.0, "site_moments_μB": {"Fe": [1.28, -1.28]}, "list_of_orders": [{"order": "the ground state's order (spins opposed in all of the Fe–Fe pairs at 4.43 Å and none at 4.77 Å)", "energy_meV_per_magnetic_atom": -4.2}, {"order": "parallel spins", "energy_meV_per_magnetic_atom": 0}, {"order": "spins opposed in none of the Fe–Fe pairs at 4.43 Å and half at 4.77 Å", "energy_meV_per_magnetic_atom": 6.1}, {"order": "spins opposed in half of the Fe–Fe pairs at 4.43 Å and none at 4.77 Å", "energy_meV_per_magnetic_atom": 9.9}]}, "structure": {"cell": {"a": 6.279, "c": 9.54}, "sites": [["Fe", "4a", 0, 0, 0.25], ["Al", "4c", 0, 0, 0], ["Al", "16l", 0.1557, 0.6557, 0.148]], "relaxed_in": "r²SCAN", "starting_structure": "a calculated one from the Alexandria database"}, "ground_state": {"method": "r²SCAN", "program": "dft", "energy_above_hull_meV_per_atom": 53}, "notes_on_the_results": {"notes": ["By their coarse meshes of k-points, the list's energies can be several meV off.", "Spins are opposed in all of the Fe–Fe pairs at 4.44 Å and in none at 4.77 Å. The spins form alternating (100) layers, 3.1 Å apart.", "This is the lowest state found from 14 collinear starts. The list's distances and energies, per Fe, are from rougher runs with fewer k-points, on the structure relaxed from parallel spins. With the two compared states relaxed and with the full k-points, this state lies 8.3 meV per Fe below parallel spins. The list leaves out further states, from +38 up."]}}